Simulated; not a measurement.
{"formula": "Ba4Ru3O10", "space_group": "Cmce", "property": "the elastic constants, and the bulk, shear and Young's moduli", "method": {"name": "small strains, starting from the crystal as relaxed in PBEsol", "program": "our DFT code", "run_in": "PBEsol", "as_run": ["Our DFT code strained the relaxed crystal, in PBEsol."], "in_general": "The cell is strained slightly along each independent direction, its atoms are relaxed, and the elastic constants are read from the stresses, in the ground state's own method and magnetic order. The moduli are Hill's means for a dense polycrystal at 0 K. They say how a perfect crystal gives at first, and nothing of when it yields or breaks. Our DFT code, VASP or ABINIT gives the forces and stresses, and our own scripts fit the constants to them. Outside our DFT code they also relax the atoms, and they correct VASP's stress for its cutoff.", "caveats": ["The ground state's runs didn't search the filling of the open d or f shell, so a state of lower energy, perhaps with a gap, may have been missed."]}, "notes": ["Our DFT code strained the relaxed crystal, in PBEsol."], "caution": "Some of these results are doubtful; see the notes after them.", "structure": {"cell": {"a": 5.708, "b": 13.175, "c": 12.967}, "sites": [["Ba", "8f", 0, 0.0361, 0.3618], ["Ba", "8f", 0, 0.2387, 0.1095], ["Ru", "4a", 0, 0, 0], ["Ru", "8f", 0, 0.1246, 0.8498], ["O", "8e", 0.25, 0.3747, 0.25], ["O", "8f", 0, 0.0345, 0.1532], ["O", "8f", 0, 0.2295, 0.3561], ["O", "16g", 0.2301, 0.1107, 0.965]], "relaxed_in": "PBEsol", "starting_structure": "a calculated one from the Materials Project"}, "values": {"bulk_modulus_in_GPa": 112, "shear_modulus_in_GPa": 44, "Young's_modulus_in_GPa": 117}, "notes_on_the_results": {"notes": ["Elastic constants in GPa (atoms relaxed under strains of about 2%, x along a and y in the plane of a and b): C₁₁ = 182, C₁₂ = 80.2, C₁₃ = 75.0, C₂₂ = 179, C₂₃ = 85.7, C₃₃ = 163, C₄₄ = 48.6, C₅₅ = 38.0, C₆₆ = 42.5.", "A polycrystal, by Hill's mean: bulk modulus 112 GPa, shear modulus 44.3 GPa, Young's modulus 117 GPa, Poisson's ratio 0.32.", "A strain moves atoms by up to 0.11 Å, so a constant may depend on the strain's size."]}, "run_times": {"this_calculation": ["Our DFT code, PBEsol relaxation in a fixed cell for the elastic constants, 15 runs (34 atoms, 500 k-points, spin-polarised): from 6.5 min (4 steps) to 93 min (10 steps) on 16 vCPUs, summing to 11 h.", "Our DFT code, PBEsol single point for the elastic constants (34 atoms, 500 k-points, spin-polarised): 4.7 min on 16 vCPUs (Intel Xeon).", "Together these used 175 vCPU-hours."]}}